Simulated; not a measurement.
{"formula": "Mg6SiO8", "space_group": "Fm-3m", "property": "electric field gradients and quadrupole couplings", "method": {"name": "r²SCAN", "program": "dft", "known_error": "In our tests on 74 crystals, 83 quadrupole couplings of various elements lay typically 10% from the measured ones, and within 25% four times in five, though small ones can be far off."}, "notes": ["The gradients are for atoms at rest. Vzz is the tensor's principal value of largest size. A coupling is the size of eQVzz/h, for the isotope's tabulated quadrupole moment Q (Stone, IAEA, INDC(NDS)-0833, 2021). A site's number counts its element's sites in the structure's order.", "The remaining notes are on the crystal's structure and ground state.", "The gap in r²SCAN is typically 20 to 30% too narrow, by our tests."], "values": {"sites": {"Mg": {"Vzz_1e21_V_per_m2": 0.97, "asymmetry": 0.46, "Vzz_axis": "along ⟨110⟩", "isotope": "25Mg", "quadrupole_coupling_size_MHz": 4.65, "highest_NQR_line_MHz": 1.34}, "Si": {"Vzz_1e21_V_per_m2": 0.0}, "O1": {"Vzz_1e21_V_per_m2": 0.0}, "O2": {"Vzz_1e21_V_per_m2": 4.14, "asymmetry": 0.0, "isotope": "17O", "quadrupole_coupling_size_MHz": 2.56, "highest_NQR_line_MHz": 0.769}}}, "structure": {"cell": {"a": 8.307}, "sites": [["Mg", "24d", 0, 0.25, 0.25], ["Si", "4a", 0, 0, 0], ["O", "8c", 0.25, 0.25, 0.25], ["O", "24e", 0.2188, 0, 0]], "relaxed_in": "r²SCAN", "starting_structure": "a calculated one from the Alexandria database"}, "ground_state": {"method": "r²SCAN", "program": "dft", "energy_above_hull_meV_per_atom": 45, "magnetic_order": "none"}, "run_times": {"this_property": ["r²SCAN single point with electric field gradients (15 atoms, 7×7×7 k-mesh): 5 s on 4 vCPUs (AMD EPYC)."]}}